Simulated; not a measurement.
{"formula": "K5Y2Si4O13F", "space_group": "P2_1/m", "property": "point defect", "of": {"defect": "Ba on K's site", "site": ["K", "2e", 0.2984, 0.25, 0.4949]}, "method": {"name": "r²SCAN supercell at one k-point, searched from several starting structures in PBEsol, relaxed in VASP, given its energies by single points in our DFT code, corrected for its size, and set against HSE06's band edges", "program": "VASP 6.6.1 for the supercells' structures, with our DFT code for their energies, our DFT code for the band edges and the permittivity, and pydefect 0.10.1 for the correction", "known_error": "Twenty donors' levels were 0.15 eV from measured ones on average, but the seven deeper than 0.1 eV were 0.4 off and the worst 1.4; formation energies were 0.5 eV off for Schottky and Frenkel pairs, nearly all in halides, and a like calculation of neutral oxygen vacancies was 0.8 eV off. All those tests but the oxygen vacancies' had VASP's energies for the supercells, and not our DFT code's. The cells weren't relaxed again in our DFT code, which would usually change the energies only slightly."}, "notes": ["The remaining notes are on the crystal's structure and ground state.", "The gap in r²SCAN is typically 20 to 30% too narrow, by our tests."], "caution": "Some of these results are doubtful; see the notes after them.", "values": {"host_band_gap_eV": 6.17, "stable_charges": [1, 0], "further_charges_may_be_stable": true, "transition_levels": [{"charges": "+1/0", "above_valence_band_eV": null, "below_conduction_band_eV": null}], "formation_energy_with_fermi_level_at_valence_band_top_eV": {"+1": -3.76, "0": null, "-1": 8.79}, "formation_energy_with_fermi_level_in_mid_gap_eV": -0.67, "growth_for_these_energies": {"favours_the_defect": "most", "chemical_potentials_from_elements_at_0_K_eV": {"Ba": -2.3, "K": -0.76}, "in_equilibrium_with": ["elemental Si", "solid K₂YF₅ from the Materials Project", "solid K₃YSi₂O₇ (structure by analogy)", "solid BaF₂ from the Materials Project", "solid KBaYSi₂O₇ from the Materials Project"]}, "unpaired_electrons": {"+1": 0, "0": 1}}, "structure": {"cell": {"a": 7.145, "b": 5.779, "c": 17.972, "beta": 92.45}, "sites": [["K", "2e", 0.0246, 0.25, 0.2502], ["K", "2e", 0.2932, 0.25, 0.6838], ["K", "2e", 0.2984, 0.25, 0.4949], ["K", "2e", 0.6284, 0.25, 0.8049], ["K", "2e", 0.7687, 0.25, 0.0107], ["Y", "2e", 0.0944, 0.25, 0.8691], ["Y", "2e", 0.8303, 0.25, 0.6099], ["Si", "2e", 0.2129, 0.25, 0.0766], ["Si", "2e", 0.4615, 0.25, 0.3261], ["Si", "2e", 0.5836, 0.25, 0.168], ["Si", "2e", 0.8362, 0.25, 0.4166], ["O", "2e", 0.1806, 0.25, 0.9865], ["O", "2e", 0.431, 0.25, 0.2343], ["O", "2e", 0.446, 0.25, 0.0917], ["O", "2e", 0.6891, 0.25, 0.3413], ["O", "2e", 0.7195, 0.25, 0.4921], ["O", "4f", 0.0441, 0.5161, 0.5929], ["O", "4f", 0.1268, 0.0179, 0.1126], ["O", "4f", 0.2931, 0.5173, 0.8283], ["O", "4f", 0.3739, 0.0146, 0.3558], ["F", "2e", 0.9592, 0.25, 0.742]], "relaxed_in": "r²SCAN", "starting_structure": "a calculated one from the Materials Project"}, "ground_state": {"method": "r²SCAN", "program": "our DFT code", "energy_above_hull_meV_per_atom": 0, "magnetic_order": "none"}, "notes_on_the_results": {"notes": ["Charges from +1 to −1 were calculated, in a supercell of 100 atoms whose images lie 9.2 Å apart. There, at one mean-value k-point, away from Γ, VASP relaxed 13 defect structures with PBEsol, and then, with r²SCAN, the best at each charge that the defect held. A relaxation stops, often at its first step in the second functional, once it is predicted to gain under 4 meV more in the first or 8 meV in the second, and that gain is counted. One that runs out of steps may have up to 50 meV left. The size correction (after Kumagai and Oba) uses a static permittivity of 8.1 to 11.4 by axis. Of three sites it is on the one that is lowest at a charge of +1, by 0.11 and 0.41 eV in PBEsol. Its other charges were started only there, and on another site its levels may differ. Of the five sites that K has, only three were calculated.", "Aligned by the mean electrostatic potential, HSE06's valence-band top lies 0.78 eV below r²SCAN's, and its conduction-band bottom 0.21 eV above r²SCAN's, whose gap is 5.18 eV with the supercell's settings. Unless it is said below, a deep level stays put while those edges move, so its depth changes by that edge's shift.", "The formation energies and levels are from single points in our DFT code with r²SCAN, at the same k-point, on the structures that VASP relaxed: the perfect cell's and the defect's at charges of +1, 0 and −1, and also as the trapped electron distorts it. The elements' energies are our DFT code's too, as the chemical potentials are. The structures, the spins, the orbitals that decide which states count and the relaxation that follows a capture are VASP's. So are r²SCAN's own gap and band edges above.", "It isn't known whether the defect can turn negative.", "At a charge of +1, it has 11 O at 2.87 to 3.49 Å, 4 Si at 3.34 to 3.54 Å and 1 K at 3.49 Å, where K had 9 O at 2.90 to 3.16 Å, 4 Si at 3.30 to 3.53 Å and 1 K at 3.40 Å. At a charge of 0 the defect has the localised electron. 28% of its orbital is on one Y, with 16% on one Ba, 29% in all on three O and 9% on one Si nearby. The Y's 5 bonds to O, of 2.20 to 2.24 Å, lengthen by between 0.01 and 0.03 Å, and its bond to F, of 2.44 Å, lengthens by 0.41 Å. The Y moves 0.30 Å relative to those neighbours.", "At a charge of −1 it or the atoms near it can rearrange, but the best such structure that was found misses being stable by 0.66 eV where it comes nearest: it has 9 O at 2.84 to 3.35 Å, 4 Si at 3.05 to 3.42 Å and 1 K at 3.53 Å, where K had 9 O at 2.90 to 3.16 Å, 4 Si at 3.30 to 3.53 Å and 1 K at 3.40 Å, and lies 0.4 Å off the site.", "The following capture's numbers are only for information, and aren't settled, since the energy of one of its two charges isn't. At a charge of 0 the defect can capture a hole from the valence-band top, which frees 5.72 eV. The atoms then move, by 5.4 amu^½ Å in mass-weighted distance, and give 2.28 eV to phonons, so the emission peaks at 3.44 eV. Of that relaxation, 0.37 eV is the correction for the cell's size, mostly for the ions' polarisation beyond it. The motion and its forces are only those within the cell. By the forces that set off that motion, the phonons' mean energy is 63 meV, and so the Huang–Rhys factor is 36. That makes the band 0.89 eV wide at half its height in the cold, and 0.97 eV at 300 K. The two states' parabolas cross 1.3 eV up, which is the classical barrier to capture without light. Any error in HSE06's gap passes into these energies.", "At a charge of −1 the extra electrons spread widely from each of the search's usual starting structures that settled in PBEsol, whose conduction band lies too low. So four distorted starting structures were relaxed again at a k-point where that band lies 0.65 eV higher. The lowest structure that kept those electrons localised was relaxed in r²SCAN at the usual k-point, and kept them there too.", "At a charge of 0 the electron is loosely trapped. In our tests such ones came out up to 1.1 eV deeper than in HSE06, so that charge's energy and levels aren't settled.", "These numbers aren't settled, and are only for information. With the Fermi level at the valence-band top, the formation energy came out at 1.96 eV at a charge of 0. A localised carrier's energy is from an orbital of the distorted cell without it, and moves with its band edge from r²SCAN to HSE06. Counted from the valence-band top, the runs put the level (+1/0) at 5.72 eV.", "F₂ and O₂ are taken as no richer than at 1000 K and 1 bar, and all else is at 0 K. With the Fermi level less than 3.76 eV above the valence-band top its energy is below zero, so it would form until it had pushed the Fermi level back.", "Only the nearest neighbours are listed, so longer bonds may be left out. HSE06 often makes so wide a gap too narrow, by a few tenths of an eV or, in the widest, by over 2 eV, so levels may lie further from one edge or both than is given, and one just inside the true gap may be missed. The edges' error also passes into the formation energies of charged states, and of those with a shallow or localised carrier."]}, "run_times": {"this_property": ["Our DFT code, r²SCAN single point (50 atoms, 12 k-points): 25 s on 4 vCPUs (AMD EPYC).", "Our DFT code, HSE06 single point (50 atoms, 8 k-points): 61 s on 32 vCPUs (AMD EPYC).", "Our DFT code, r²SCAN single point with band energies (50 atoms, 24 k-points, bands at 4 k-points): 12 s on 16 vCPUs (AMD EPYC).", "Our DFT code, r²SCAN DFPT Γ-point phonons, permittivity and Born charges with their ground state (50 atoms, 12 k-points, further k-points of its own for the field's response): 2.6 min on 16 vCPUs (AMD EPYC).", "pydefect, finite-size charge corrections, 20 runs: 2 to 5 s each on 4 vCPUs, summing to 54 s.", "Our DFT code, r²SCAN single point, 5 runs (100 atoms, 1 k-point): from 47 s (charged cell) to 2.6 min (spin-polarised) on 4 vCPUs (Intel Xeon), summing to 7.4 min.", "Our DFT code, r²SCAN single point with band energies (50 atoms, 24 k-points, bands at 12 k-points): 82 s on 4 vCPUs (Intel Xeon).", "Its runs, timed or not, include those on the perfect crystal, and any on an element, but not those behind its hull of competing phases."]}}